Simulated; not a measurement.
{"molecule": "Ru(CO)2(CNMe)", "what": "How dicarbonyl(methyl isocyanide)ruthenium ionises, takes up an electron and breaks into ions, in the gas", "formula": "C4H3NO2Ru", "ligands": {"CO": "carbonyl", "CNMe": "methyl isocyanide"}, "about": "Each species is calculated as one molecule in vacuum, in its lowest form found. Molecules are chosen to fill series, and some have never been made.", "series": ["The ions of M(CO)2(CNMe), in the gas", "The ions of Ru(CO)2L (L neutral), in the gas", "The ions of Ru(CO)ₙ(CNMe), in the gas", "Ions by the loss of CO from M(CO)2(CNMe), in the gas", "Ions by the loss of CO from Ru(CO)2L (L neutral), in the gas", "Ions by the loss of CO from Ru(CO)ₙ(CNMe), in the gas", "Ions by the loss of CNMe from M(CO)2(CNMe), in the gas", "Ions by the loss of L from Ru(CO)2L (L neutral), in the gas", "Ions by the loss of CNMe from Ru(CO)ₙ(CNMe), in the gas"], "method": {"program": "PySCF 2.15.1, with density fitting. Our own code converges most of its orbitals, by direct minimisation, moves the atoms, and does some of its sums in a faster order.", "structures": "Relaxed in ωB97X-D3(BJ) and def2-TZVP (def2-SVP on C and H past 12 atoms), with core potentials beyond Kr, and with diffuse s and p functions for an anion. Differences of its forces gave the harmonic vibrations. Hirshfeld's charges and spins rest on spherical, spin-restricted Hartree–Fock atoms in their ground configurations, with fractional fillings.", "search": "A neutral's shapes, conformers and spins were searched with the learned potential OrbMol-v2, and then with DFT. Each ion was relaxed in its likely spins, first in def2-SVP, from the neutral's structure, from forms that the potential proposed and, with up to 8 atoms, from stretched and bent ones. It's the lowest form that any start reached, even if its bonds changed. Other isomers weren't searched for, and may lie lower.", "energies": "Differences of single points on those structures, with all electrons and scalar relativity (X2C), in x2c-TZVPPall with diffuse s, p and d functions (on H, x2c-TZVPall with a diffuse s). Each electronic state is the lowest found in ωB97X-D3(BJ), and the other methods start from it. Open shells are unrestricted, and so is a singlet where that was found to lower it. The main method is ωB97M-V, whose VV10 term is added after convergence, and B2GP-PLYP is a double hybrid. Each species has the spin that is lowest in ωB97M-V, unless all three other functionals put another lower. PBE0, and r²SCAN more so, tend to spread a hole or an extra electron too widely, which makes such ions too stable. An anion counts only if it holds its electron, in ωB97M-V and at its own structure, since the energy of one that doesn't depends on the basis.", "CCSD(T)": "On BHandHLYP's determinant of the same state, in x2c-QZVPPall with diffuse s to f functions (on H, x2c-TZVPPall with diffuse s and p). The empty orbitals are cut to the natural ones with fillings over about 10⁻⁴, and MP2 adds the rest. The valence is correlated, with the outer core of groups 1 to 12 and the filled d shell of groups 13 and 14. It isn't extrapolated to a complete basis.", "shared_terms": "Every method's value includes the same spin–orbit shift, from two-component X2C with Boettger's screening, in a split-valence basis, with 30% exact and 70% non-collinear Slater exchange, whose spin part is scaled where a transition metal's spin would otherwise change. In tests that scaling itself lowered a state by up to 0.14 eV (2% of an ionisation energy), and which states had it isn't recorded. The shift can also miss much of a degenerate level's lowering, which matters most in small radicals of heavy metals. Adiabatic values and thresholds are for 0 K, with the same unscaled zero-point energies. Vertical ones have none. An affinity is positive where the anion lies below the neutral.", "neutrals_whose_search_was_refined_in_PBE0-D3(BJ)_in_dft": ["CO", "Ru(CO)2", "CNMe"]}, "checks_against_measurements": ["On 24 measured vertical ionisation energies of transition metals' compounds (d⁰ and d¹⁰ halides and oxides, metallocenes and two carbonyls), ωB97M-V is off by a mean of 0.22 eV (2.3%), which passes the limit of 5% that was set beforehand, as do its trends. It had no case like this one, so this counts as unchecked.", "On 23 measured adiabatic ionisation energies of transition metals' compounds (small oxides, carbonyls, Cp compounds and three monofluorides), ωB97M-V is off by a mean of 0.22 eV (2.9%), which passes the limit of 5% that was set beforehand, as do its trends. It had no case like this one, so this counts as unchecked.", "On 36 measured adiabatic electron affinities of transition metals' compounds (mostly oxides and carbonyls, with only two halides), ωB97M-V is off by a mean of 0.20 eV (9.8%), which passes the limit of 12% that was set beforehand, as do its trends. It had no case like this one, so this counts as unchecked.", "On 14 measured vertical detachment energies (two thirds of them of metal halides' closed-shell anions), ωB97M-V is off by a mean of 0.13 eV (2.7%), but that is too few to judge. It gave no value for 1 more. Its mean signed error is -2.0%, and its largest is 0.22 eV. Its differences between related molecules are 17% off, and 5 of the 5 that are clearly not zero have the right sign. The other methods' mean errors are PBE0-D3(BJ) 11.1% on 14, r²SCAN-D4 15.0% on 14, B2GP-PLYP-D3(BJ) 5.4% on 14, CCSD(T) 1.2% on 14.", "On 16 measured thresholds of dissociative ionisation (of halomethanes, three hydrides and three carbonyls), ωB97M-V is off by a mean of 0.25 eV (2.1%), which passes the limit of 3% that was set beforehand, as do its trends. It had no case like this one, so this counts as unchecked.", "Vertical affinities and the other thresholds have no check of their own."], "check_of_the_search": "120 of these molecules, of up to 25 atoms, were drawn at random and calculated again from other starts, with twice the search. Of 63 main-group ones, 59 kept their ionisation energies and adiabatic affinity within 0.05 eV (about 0.5% of an ionisation energy), and in 1 a value changed by over 0.2 eV or only one search found the ion. Of 57 with a transition metal, 54 kept their ionisation energies and adiabatic affinity within 0.05 eV (about 0.5% of an ionisation energy), and in none a value changed by over 0.2 eV or only one search found the ion.", "check_in_a_second_code": "Psi4 1.11 repeated ωB97M-V's single points for 56 small molecules drawn at random, from its own first guess and with no search for the electronic state. Of 99 adiabatic ionisation energies and affinities, 88 agree within 0.02 eV (about 0.2% of an ionisation energy, or 1% of an affinity), and 9 differ by over 0.1 eV. In 8 of those Psi4's total energies are the higher, as they would be if it stopped in a higher state. The median difference is 0.3 meV. ", "doubts": ["Some of these results are doubtful; see the notes after them."], "ionisation": {"vertical_ionisation_energy": {"eV": {"ωB97M-V": 6.44, "PBE0-D3(BJ)": 6.56, "r²SCAN-D4": 6.66, "B2GP-PLYP-D3(BJ)": 6.9, "CCSD(T)": 6.72}, "agreement": "They agree on its sign, and span 0.46 eV (7% of ωB97M-V's).", "of_which_eV": {"spin–orbit": -0.01}}, "adiabatic_ionisation_energy": {"eV": {"ωB97M-V": 6.24, "PBE0-D3(BJ)": 6.47, "r²SCAN-D4": 6.63, "B2GP-PLYP-D3(BJ)": 6.85, "CCSD(T)": 6.63}, "agreement": "They agree on its sign, and span 0.61 eV (10% of ωB97M-V's).", "of_which_eV": {"zero-point": 0.02, "spin–orbit": -0.01}}, "the_ion's_relaxation_from_the_neutral's_structure_in_ωB97M-V_eV": -0.22, "the_orbital_that_is_emptied_in_ωB97M-V": {"percent_on": {"Ru 4d": 80, "Ru 5s": 16}, "rms_radius_Å": 1.3, "without_that_electron_it_is_a": "doublet"}}, "attachment": {"vertical_electron_affinity": {"eV": {"ωB97M-V": 0.61, "PBE0-D3(BJ)": 0.8, "r²SCAN-D4": 0.92, "B2GP-PLYP-D3(BJ)": 0.91, "CCSD(T)": 0.78}, "agreement": "They agree on its sign, and span 0.31 eV (51% of ωB97M-V's).", "of_which_eV": {"spin–orbit": 0.0}}, "adiabatic_electron_affinity": {"eV": {"ωB97M-V": 0.98, "PBE0-D3(BJ)": 1.27, "r²SCAN-D4": 1.55, "B2GP-PLYP-D3(BJ)": 1.3, "CCSD(T)": 1.22}, "agreement": "They agree on its sign, and span 0.57 eV (58% of ωB97M-V's).", "of_which_eV": {"zero-point": 0.06, "spin–orbit": 0.01}}, "anion's_vertical_detachment_energy": {"eV": {"ωB97M-V": 1.72, "PBE0-D3(BJ)": 1.89, "r²SCAN-D4": 1.98, "B2GP-PLYP-D3(BJ)": 1.98, "CCSD(T)": 1.87}, "agreement": "They agree on its sign, and span 0.26 eV (15% of ωB97M-V's).", "of_which_eV": {"spin–orbit": 0.0}}, "the_ion's_relaxation_from_the_neutral's_structure_in_ωB97M-V_eV": -0.32, "the_extra_electron's_orbital_in_the_relaxed_anion_in_ωB97M-V": {"percent_on": {"Ru 4d": 37, "C 2p": 26, "C 2s": 12, "O 2p": 7, "N 2p": 6, "beyond the free atoms' filled and partly filled shells": 11}, "rms_radius_Å": 2.0, "without_that_electron_it_is_a": "singlet"}}, "breaking": {"a_threshold_is": "The least energy that an electron has to bring, for two parts at rest in their lowest forms. An ion can appear later than that, since no barrier or rate of breaking is calculated, and attachment happens only at the molecule's resonances, which aren't calculated either. A negative threshold means that the step gives out energy. To break a bond into neutrals or an ion pair, an electron usually has to excite the molecule first, which can take several eV more than the energy given. Only the breaks that are listed were calculated, and another, such as one within a ligand or the loss of H2 or HX, may need less.", "breaks": [{"parts": [{"species": "Ru(CO)(CNMe)", "name": "carbonyl(methyl isocyanide)ruthenium", "spins": {"Ru(CO)(CNMe)": "singlet", "Ru(CO)(CNMe)⁺": "doublet", "Ru(CO)(CNMe)⁻": "doublet"}, "in_ωB97M-V_eV": {"adiabatic ionisation energy": 6.08, "adiabatic electron affinity": 0.77}}, {"species": "CO", "name": "carbon monoxide", "spins": {"CO": "singlet", "CO⁺": "doublet"}, "in_ωB97M-V_eV": {"adiabatic ionisation energy": 14.21}, "notes": ["No form of CO⁻ was found that holds its electron and lies less than 1 eV above CO, in ωB97X-D3(BJ) and without zero-point energy."]}], "thresholds": [{"bond dissociation energy at 0 K": "Ru(CO)2(CNMe) → Ru(CO)(CNMe) + CO", "eV": {"ωB97M-V": 1.78, "PBE0-D3(BJ)": 1.97, "r²SCAN-D4": 2.01, "B2GP-PLYP-D3(BJ)": 1.94, "CCSD(T)": 1.81}, "agreement": "They agree on its sign, and span 0.23 eV (13% of ωB97M-V's).", "of_which_eV": {"zero-point": -0.09, "spin–orbit": 0.0}}, {"dissociative ionisation": "e⁻ + Ru(CO)2(CNMe) → Ru(CO)(CNMe)⁺ + CO + 2 e⁻", "eV": {"ωB97M-V": 7.87, "PBE0-D3(BJ)": 8.31, "r²SCAN-D4": 8.56, "B2GP-PLYP-D3(BJ)": 8.69, "CCSD(T)": 8.37}, "agreement": "They agree on its sign, and span 0.82 eV (10% of ωB97M-V's).", "of_which_eV": {"zero-point": -0.07, "spin–orbit": -0.01}, "dissociation_energy_of_Ru(CO)2(CNMe)⁺_into_these_in_ωB97M-V_eV": 1.63}, {"dissociative ionisation": "e⁻ + Ru(CO)2(CNMe) → Ru(CO)(CNMe) + CO⁺ + 2 e⁻", "eV": {"ωB97M-V": 16.0, "PBE0-D3(BJ)": 15.94, "r²SCAN-D4": 15.84, "B2GP-PLYP-D3(BJ)": 15.96, "CCSD(T)": 15.8}, "agreement": "They agree on its sign, and span 0.20 eV (1% of ωB97M-V's).", "of_which_eV": {"zero-point": -0.09, "spin–orbit": 0.0}, "dissociation_energy_of_Ru(CO)2(CNMe)⁺_into_these_in_ωB97M-V_eV": 9.76}, {"dissociative attachment": "e⁻ + Ru(CO)2(CNMe) → Ru(CO)(CNMe)⁻ + CO", "eV": {"ωB97M-V": 1.02, "PBE0-D3(BJ)": 1.03, "r²SCAN-D4": 0.89, "B2GP-PLYP-D3(BJ)": 0.79, "CCSD(T)": 0.77}, "agreement": "They agree on its sign, and span 0.26 eV (25% of ωB97M-V's).", "of_which_eV": {"zero-point": -0.13, "spin–orbit": 0.0}, "dissociation_energy_of_Ru(CO)2(CNMe)⁻_into_these_in_ωB97M-V_eV": 2.0}, {"ion pair": "e⁻ + Ru(CO)2(CNMe) → Ru(CO)(CNMe)⁻ + CO⁺ + e⁻", "eV": {"ωB97M-V": 15.23, "PBE0-D3(BJ)": 15.01, "r²SCAN-D4": 14.72, "B2GP-PLYP-D3(BJ)": 14.81, "CCSD(T)": 14.76}, "agreement": "They agree on its sign, and span 0.51 eV (3% of ωB97M-V's).", "of_which_eV": {"zero-point": -0.13, "spin–orbit": 0.0}}]}, {"parts": [{"species": "Ru(CO)2", "name": "dicarbonylruthenium", "spins": {"Ru(CO)2": "singlet", "Ru(CO)2⁺": "doublet", "Ru(CO)2⁻": "doublet"}, "in_ωB97M-V_eV": {"adiabatic ionisation energy": 7.21, "adiabatic electron affinity": 1.18}}, {"species": "CNMe", "name": "methyl isocyanide", "spins": {"CNMe": "singlet", "CNMe⁺": "doublet", "CNMe⁻": "doublet"}, "in_ωB97M-V_eV": {"adiabatic ionisation energy": 11.43, "adiabatic electron affinity, to CNMe⁻ (as loosely held pieces)": -0.23}, "notes": ["CNMe⁻ has 1 stretched or broken N–C bond (3.40 Å). Without the long bond, its pieces are CN (Hirshfeld charge -0.92) and CH3 (Hirshfeld charge -0.08).", "In the search's def2-SVP, the lowest form with the neutral's bonds is a doublet 0.9 eV higher, which may not be a minimum."]}], "thresholds": [{"bond dissociation energy at 0 K": "Ru(CO)2(CNMe) → Ru(CO)2 + CNMe", "eV": {"ωB97M-V": 1.76, "PBE0-D3(BJ)": 1.96, "r²SCAN-D4": 2.01, "B2GP-PLYP-D3(BJ)": 2.02, "CCSD(T)": 1.89}, "agreement": "They agree on its sign, and span 0.26 eV (15% of ωB97M-V's).", "of_which_eV": {"zero-point": -0.06, "spin–orbit": 0.0}}, {"dissociative ionisation": "e⁻ + Ru(CO)2(CNMe) → Ru(CO)2⁺ + CNMe + 2 e⁻", "eV": {"ωB97M-V": 8.97, "PBE0-D3(BJ)": 9.41, "r²SCAN-D4": 9.61, "B2GP-PLYP-D3(BJ)": 9.84, "CCSD(T)": 9.52}, "agreement": "They agree on its sign, and span 0.87 eV (10% of ωB97M-V's).", "of_which_eV": {"zero-point": -0.06, "spin–orbit": -0.01}, "dissociation_energy_of_Ru(CO)2(CNMe)⁺_into_these_in_ωB97M-V_eV": 2.73}, {"dissociative ionisation": "e⁻ + Ru(CO)2(CNMe) → Ru(CO)2 + CNMe⁺ + 2 e⁻", "eV": {"ωB97M-V": 13.2, "PBE0-D3(BJ)": 13.14, "r²SCAN-D4": 13.08, "B2GP-PLYP-D3(BJ)": 13.29, "CCSD(T)": 13.14}, "agreement": "They agree on its sign, and span 0.21 eV (2% of ωB97M-V's).", "of_which_eV": {"zero-point": -0.06, "spin–orbit": 0.0}, "dissociation_energy_of_Ru(CO)2(CNMe)⁺_into_these_in_ωB97M-V_eV": 6.96}, {"dissociative attachment": "e⁻ + Ru(CO)2(CNMe) → Ru(CO)2⁻ + CNMe", "eV": {"ωB97M-V": 0.58, "PBE0-D3(BJ)": 0.59, "r²SCAN-D4": 0.51, "B2GP-PLYP-D3(BJ)": 0.64, "CCSD(T)": 0.56}, "agreement": "They agree on its sign, and span 0.13 eV (22% of ωB97M-V's).", "of_which_eV": {"zero-point": -0.11, "spin–orbit": -0.01}, "dissociation_energy_of_Ru(CO)2(CNMe)⁻_into_these_in_ωB97M-V_eV": 1.57}, {"dissociative attachment": "e⁻ + Ru(CO)2(CNMe) → Ru(CO)2 + CNMe⁻ (as loosely held pieces)", "eV": {"ωB97M-V": 2.0, "PBE0-D3(BJ)": 2.28, "r²SCAN-D4": 2.11, "B2GP-PLYP-D3(BJ)": 2.19, "CCSD(T)": 2.05}, "agreement": "They agree on its sign, and span 0.28 eV (14% of ωB97M-V's).", "of_which_eV": {"zero-point": -0.31, "spin–orbit": 0.0}, "dissociation_energy_of_Ru(CO)2(CNMe)⁻_into_these_in_ωB97M-V_eV": 2.98}, {"ion pair": "e⁻ + Ru(CO)2(CNMe) → Ru(CO)2⁺ + CNMe⁻ (as loosely held pieces) + e⁻", "eV": {"ωB97M-V": 9.21, "PBE0-D3(BJ)": 9.72, "r²SCAN-D4": 9.71, "B2GP-PLYP-D3(BJ)": 10.01, "CCSD(T)": 9.68}, "agreement": "They agree on its sign, and span 0.80 eV (9% of ωB97M-V's).", "of_which_eV": {"zero-point": -0.31, "spin–orbit": -0.01}}]}], "notes": ["In ωB97M-V the lowest dissociative ionisation here is e⁻ + Ru(CO)2(CNMe) → Ru(CO)(CNMe)⁺ + CO + 2 e⁻, at 7.87 eV. It's the lowest in the other methods too.", "In ωB97M-V the lowest dissociative attachment here is e⁻ + Ru(CO)2(CNMe) → Ru(CO)2⁻ + CNMe, at 0.58 eV. It's the lowest in the other methods too."]}, "structures": [{"species": "Ru(CO)2(CNMe)", "spin": "singlet", "spins_relaxed": ["singlet", "triplet"], "electronic_energies_of_other_low_spins_over_this_one_eV": {"triplet": {"ωB97M-V": 0.34, "PBE0-D3(BJ)": 0.33, "r²SCAN-D4": 0.3, "B2GP-PLYP-D3(BJ)": 0.66}}, "starts_relaxed": {"by the learned potential": 38, "by DFT": 3}, "in_ωB97X-D3(BJ)": {"parts": [{"part": "Ru", "count": 1, "Hirshfeld_charge_e": 0.12}, {"part": "CO", "count": 1, "distances_Å": {"Ru–C": 1.788}, "Hirshfeld_charge_e": -0.16}, {"part": "CO", "count": 1, "distances_Å": {"Ru–C": 1.899}, "Hirshfeld_charge_e": -0.1}, {"part": "CNMe", "count": 1, "distances_Å": {"Ru–C": 2.024}, "Hirshfeld_charge_e": 0.14}], "angles_degrees": {"C–Ru–C": [87, 89, 175]}, "zero_point_energy_eV": 1.754, "atoms_Å": "Ru 0.000 0.000 0.000; C 0.654 -1.654 -0.183; O 1.092 -2.713 -0.311; C -1.534 -0.793 0.790; O -2.425 -1.315 1.280; C 1.735 0.731 -0.742; N 2.764 1.072 -1.156; C 4.047 1.434 -1.652; H 4.603 1.957 -0.873; H 3.932 2.084 -2.519; H 4.586 0.531 -1.941"}}, {"species": "Ru(CO)2(CNMe)⁺", "spin": "doublet", "⟨S²⟩_in_ωB97M-V": 0.75, "spins_relaxed": ["doublet", "quartet"], "starts_relaxed": {"by the learned potential": 29, "by DFT": 3}, "in_ωB97X-D3(BJ)": {"parts": [{"part": "Ru", "count": 1, "Hirshfeld_charge_e": 0.52, "Hirshfeld_spin": 0.98}, {"part": "CO", "count": 1, "distances_Å": {"Ru–C": 1.847}, "Hirshfeld_charge_e": 0.07, "Hirshfeld_spin": 0.01}, {"part": "CO", "count": 1, "distances_Å": {"Ru–C": 1.973}, "Hirshfeld_charge_e": 0.11, "Hirshfeld_spin": 0.0}, {"part": "CNMe", "count": 1, "distances_Å": {"Ru–C": 2.056}, "Hirshfeld_charge_e": 0.31, "Hirshfeld_spin": 0.01}], "angles_degrees": {"C–Ru–C": [89, 91, 180]}, "zero_point_energy_eV": 1.771, "atoms_Å": "Ru 0.000 0.000 0.000; C 0.664 -1.724 -0.027; O 1.082 -2.775 -0.048; C -1.699 -0.689 0.729; O -2.656 -1.110 1.143; C 1.770 0.719 -0.760; N 2.764 1.107 -1.186; C 4.005 1.590 -1.717; H 4.717 1.692 -0.899; H 3.829 2.556 -2.189; H 4.371 0.872 -2.450"}}, {"species": "Ru(CO)2(CNMe)⁻", "spin": "doublet", "⟨S²⟩_in_ωB97M-V": 0.76, "starts_relaxed": {"by the learned potential": 26, "by DFT": 3}, "in_ωB97X-D3(BJ)": {"parts": [{"part": "Ru", "count": 1, "Hirshfeld_charge_e": 0.03, "Hirshfeld_spin": 0.62}, {"part": "CO", "count": 1, "distances_Å": {"Ru–C": 1.839}, "Hirshfeld_charge_e": -0.3, "Hirshfeld_spin": 0.12}, {"part": "CO", "count": 1, "distances_Å": {"Ru–C": 1.868}, "Hirshfeld_charge_e": -0.36, "Hirshfeld_spin": 0.16}, {"part": "CNMe", "count": 1, "distances_Å": {"Ru–C": 1.878}, "Hirshfeld_charge_e": -0.37, "Hirshfeld_spin": 0.1}], "angles_degrees": {"C–Ru–C": [97, 98, 125]}, "zero_point_energy_eV": 1.698, "atoms_Å": "Ru 0.000 0.000 0.000; C 0.454 0.500 1.711; O 0.698 0.960 2.752; C -1.795 0.512 0.086; O -2.831 1.042 0.184; C 1.339 0.960 -0.901; N 2.020 1.841 -1.410; C 1.506 3.144 -1.788; H 0.422 3.206 -1.638; H 1.735 3.345 -2.839; H 1.989 3.922 -1.188"}}], "notes_on_the_results": {"doubts": ["ωB97M-V is 0.55 eV from CCSD(T) for e⁻ + Ru(CO)2(CNMe) → Ru(CO)2⁺ + CNMe + 2 e⁻ (and over 0.35 eV for the adiabatic ionisation energy and 3 more thresholds), so the main value is unsure.", "The methods disagree on the spin of Ru(CO)(CNMe): the triplet is lower in ωB97M-V, by up to 0.08 eV. The relaxed Ru(CO)(CNMe) is taken as the singlet in every method."]}, "run_times": ["search over shapes, conformers and spins, with the learned potential OrbMol-v2, 2 runs (9 to 11 atoms): 24 to 41 s each on 4 vCPUs (AMD EPYC).", "ωB97X-D3(BJ) relaxations of a neutral species, with its vibrations, and its single points in four functionals and with spin–orbit coupling, and its ions at that structure, its Hartree–Fock orbitals and its dipole in small fields, in PySCF, 2 runs (9 to 11 atoms): 1,070 to 1,620 s each on 8 vCPUs (AMD EPYC).", "CCSD(T) in a quadruple-zeta basis, in PySCF, 6 runs (11 atoms): 768 to 6,644 s each on 32 vCPUs (AMD EPYC, Intel Xeon).", "search over the ions' shapes, conformers and spins, with the learned potential OrbMol-v2, 4 runs (5 to 11 atoms): 17 to 50 s each on 4 vCPUs (AMD EPYC, Intel Xeon).", "ωB97X-D3(BJ) relaxations of a cation, with its vibrations, and its single points in four functionals and with spin–orbit coupling, in PySCF, 2 runs (9 to 11 atoms): 1,133 to 1,637 s each on 8 vCPUs (AMD EPYC).", "ωB97X-D3(BJ) relaxations of an anion, with its vibrations, and its single points in four functionals and with spin–orbit coupling, in PySCF, 2 runs (9 to 11 atoms): 1,388 to 2,033 s each on 8 vCPUs (AMD EPYC).", "CCSD(T) in a quadruple-zeta basis, in PySCF, 12 runs (5 to 9 atoms): 101 to 2,684 s each on 16 vCPUs (AMD EPYC, Intel Xeon).", "ωB97X-D3(BJ) relaxations of a neutral species, with its vibrations, and its single points in four functionals and with spin–orbit coupling, and its ions at that structure, its Hartree–Fock orbitals and its dipole in small fields, in PySCF, 3 runs (2 to 6 atoms): 21 to 616 s each on 4 vCPUs (AMD EPYC).", "CCSD(T) in a quadruple-zeta basis, in PySCF, 5 runs (2 to 6 atoms): 7 to 83 s each on 4 vCPUs (AMD EPYC, Intel Xeon).", "ωB97X-D3(BJ) relaxations of a cation, with its vibrations, and its single points in four functionals and with spin–orbit coupling, in PySCF, 3 runs (2 to 6 atoms): 26 to 617 s each on 4 vCPUs (AMD EPYC).", "ωB97X-D3(BJ) relaxations of an anion, in PySCF (2 atoms): 14 s on 4 vCPUs (AMD EPYC).", "ωB97X-D3(BJ) relaxations of an anion, with its vibrations, and its single points in four functionals and with spin–orbit coupling, in PySCF, 2 runs (5 to 6 atoms): 338 to 1,019 s each on 4 vCPUs (AMD EPYC)."]}